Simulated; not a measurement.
{"fragment": "CCHCHCHCHC", "formula": "C6H4", "face": "Mo₃Si(110)", "about": "Part of a network of reactions for the thermal atomic layer deposition of Mo3Si on itself. The slab was cut from the crystal at rev-vdW-DF2's lattice (a = 4.891 Å), and is 6.7 Å thick, with its lowest 44% of atoms held and Si outermost. In rev-vdW-DF2 it had the lowest surface energy of 15 endings of 5 low-index faces that aren't polar, each in its smallest cell, at chemical potentials midway between those of the film's equilibria with its two neighbouring solids. In rev-vdW-DF2's tests of this slab with Cl, CO and an adatom, a finer k-mesh than the energies' moved an energy of adsorption by up to 0.008 eV (0.5%), a wider cell (where the site was the same) by 0.005 eV (0.3%), and more held layers by 0.05 eV (3.1%), where the percentages are of those energies' mean size.", "method": "Plane-wave PAW DFT. rev-vdW-DF2 made the structures and vibrations, from starts that learned potentials proposed, and r²SCAN+rVV10, optB88-vdW and RPBE are single points on those structures. optB88-vdW is close kin to rev-vdW-DF2, so their agreement shows little, and RPBE has no dispersion, so it binds large fragments too weakly. A star marks what is adsorbed. Each fragment is alone in its cell on a clean face, where a film that grows is crowded and rough. Energies are electronic, with no zero-point energy unless they say so. The slab is Mo48Si24, with its lowest 32 atoms held, in a cell of 1.35 nm² by 22.5 Å, with a dipole correction. Its k-mesh is 2×2 shifted for structures and 3×3 shifted for energies, which are extrapolated from a Gaussian smearing of 0.2 eV. Each energy had a search for lower electronic states. rev-vdW-DF2's also tested for a magnet, and the other methods have spin only where it found one. Free molecules and solids were relaxed in rev-vdW-DF2 too, in cells and meshes of their own, and each method has one cutoff for them and the slab. Atoms count as bonded within 1.22 times the sum of their covalent radii plus 0.1 Å, and hollows of different stacking aren't told apart. Wavenumbers are with the slab held still, so by the reduced mass the stretch of a bond to one of its atoms is too low, by up to about half where that atom is much the lighter.", "search": "The learned potential PET-MAD relaxed 112 starts, which were made by docking it at random sites. It then tried 96 changes to the lowest. Another learned potential relaxed 144 more starts. DFT relaxed 5 of the proposed structures.", "known_errors": ["Against 9 binding energies of H, O and small molecules on Ru, Rh and Ir, derived from measurements, the mean absolute error was 0.33 eV (29% of the mean size) in rev-vdW-DF2, 0.49 (43%) in r²SCAN+rVV10, 0.33 (29%) in optB88-vdW and 0.29 (25%) in RPBE. In rev-vdW-DF2, all of them were too strong. RPBE's error is mostly that of NH₃ and two alkanes, which it binds too weakly or not at all. In rev-vdW-DF2, 7 differences between them of over 0.2 eV (0.61 on average) were 25% off, and 100% had the right sign. So rev-vdW-DF2 missed our pass mark (0.2 eV and 25%, with differences under 50% off and 85% right in sign). Trends between faces are barely tested. No measured case had a halogen, a precursor or a large ligand, or was on Mo or a compound.", "A random 75 early fragments were searched again, about three times as hard and from another seed. In rev-vdW-DF2 that found a state over 0.1 eV lower (3% of a mean formation energy) in 6 of them, by at most 0.8 eV. The larger ones among them had had about 50 to 65 starts on PET-MAD, where later ones have 112."], "first_starts_that_became_something_else_on_PET-MAD": {"cyclo[CCCHCHCHCH]*": 3, "CHCCHCHCHC*": 3, "cyclo[CCH(C)CHCHCH]*": 1, "cyclo[CCH(CHCHC)CH]*": 1}, "formation_energy_eV": {"reaction": "6 CH4(g) → CCHCHCHCHC* + 10 H2(g)", "rev-vdW-DF2": 6.91, "r²SCAN+rVV10": 7.93, "optB88-vdW": 7.06, "RPBE": 9.06, "range": "2.15 eV, 28% of their mean size (1.02 eV without RPBE)", "signs": "agree"}, "in_rev-vdW-DF2": {"bonded": "C to 3 Mo and 1 Si; C to 1 Mo (×3); C to 1 Si; C to 2 Mo and 1 Si", "bonds_to_the_slab_Å": {"C1–Si(s)": [1.96], "C1–Mo(s)": [2.14, 2.29, 2.31], "C2–Mo(s)": [2.34], "C4–Mo(s)": [2.43], "C6–Si(s)": [1.9], "C8–Mo(s)": [2.34], "C10–Si(s)": [1.87], "C10–Mo(s)": [2.17, 2.24]}, "own_bonds_Å": {"C1–C2": 1.45, "C2–C4": 1.41, "C4–C6": 1.51, "C6–C8": 1.53, "C8–C10": 1.42}, "bader_charge_e": -3.16, "bader_charges_e": {"C1": -1.16, "C2": -0.09, "C4": -0.14, "C6": -0.58, "C8": -0.15, "C10": -1.17}, "work_function_eV": {"clean": 4.7, "with_it": 4.35}, "d_band_centre_of_the_bonded_atoms_when_clean_eV": -0.33, "largest_move_of_a_slab_atom_Å": 0.25, "poses_and_their_eV_above_it_on_the_structures_mesh": [["C to 2 Mo and 1 Si (×2); C to 1 Mo; C to 1 Si", -0.01], ["C to 3 Mo and 1 Si; C to 1 Mo (×3); C to 1 Si; C to 2 Mo and 1 Si", 0.0], ["C to 2 Mo and 1 Si (×2); C to 1 Mo (×2); C to 1 Si", 0.1], ["C to 2 Mo and 1 Si (×2); C to 1 Mo (×2); C to 1 Si (×2)", 0.24]], "structure_Å": "C1 0.00 0.00 0.27; C2 0.72 0.49 1.43; H3 1.35 -0.23 1.96; C4 0.77 1.84 1.82; H5 1.53 2.08 2.58; C6 -0.40 2.78 1.71; H7 -1.11 2.60 2.55; C8 -0.09 4.28 1.60; H9 0.59 4.71 2.35; C10 -1.04 5.09 0.92; Mo(s) 1.04 -0.99 -1.52; Mo(s) -1.03 0.46 -1.55; Mo(s) 1.48 1.61 -0.49; Si(s) -0.98 -1.68 0.09; Si(s) -1.16 2.53 -0.01; Mo(s) 0.63 4.81 -0.57; Mo(s) -2.52 4.60 -0.59; Si(s) -1.05 6.78 0.10"}, "run_times": ["a search for a fragment's poses with the learned potential PET-MAD (82 atoms): 523 s on 16 vCPUs (AMD EPYC).", "relaxations with a learned potential, and not DFT (82 atoms): 27 s on one shared H100.", "rev-vdW-DF2 relaxation of a slab, 6 runs (72 to 82 atoms): 31 to 141 s each on 16 vCPUs (AMD EPYC, Intel Xeon).", "rev-vdW-DF2 single point on a slab, with a search for lower electronic states, 4 runs (72 to 82 atoms): 19 to 259 s each on 16 vCPUs (AMD EPYC).", "r²SCAN+rVV10 single point on a slab, with a search for lower electronic states, 2 runs (72 to 82 atoms): 95 to 233 s each on 16 vCPUs (AMD EPYC).", "optB88-vdW single point on a slab, with a search for lower electronic states, 2 runs (72 to 82 atoms): 30 to 82 s each on 16 vCPUs (AMD EPYC).", "RPBE single point on a slab, with a search for lower electronic states, 2 runs (72 to 82 atoms): 39 to 45 s each on 16 vCPUs (AMD EPYC).", "rev-vdW-DF2 force constants of an adsorbate by finite differences in the DFT code, 2 runs (82 atoms): 388 to 619 s each on 16 vCPUs (AMD EPYC)."]}